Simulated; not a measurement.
{"formula": "CaAl2As2O7", "space_group": "R32", "property": "Seebeck coefficient against doping and temperature", "of": {"carriers": "holes"}, "method": {"name": "Boltzmann equation at a constant relaxation time, on HSE06's bands with spin–orbit coupling, as our own script fitted them to its levels and r²SCAN's", "program": "The DFT code and BoltzTraP2 26.3.1", "known_error": "In our only tests with gaps over 1 eV in r²SCAN, on three oxides and TiCoSb, whose gaps reach 2.2 eV, it fell short of all 14 measured coefficients, typically by a third."}, "notes": ["BoltzTraP2 interpolated the bands from 122 k-points that symmetry leaves distinct, and misses further points near the edges by about 1 meV.", "Each mass is that of one parabolic band with as many holes and the same conductivity or Seebeck coefficient.", "The values without an axis are for grains of all orientations side by side.", "While one sign of carrier conducts, the coefficient depends on how the relaxation time changes with energy, and not on its length. The second set of values has scattering in proportion to the density of states, which in doped crystals missed measurements by more, nearly always falling short, and sometimes had the wrong sign.", "Doping only moves the Fermi level in the static crystal's bands, which is crude at 10²¹ per cm³. Phonon drag and polarons are left out, and whether the crystal can be so doped or so heated isn't calculated.", "The remaining notes are on the crystal's structure and ground state.", "The gap in r²SCAN is typically 20 to 30% too narrow, by our tests."], "caution": "Some of these results are doubtful; see the notes after them.", "values": {"net_doping_per_cm3": [1e+18, 1e+19, 1e+20, 1e+21], "seebeck_coefficient_microvolt_per_K": {"300 K": [755, 557, 361, 179], "600 K": [837, 639, 441, 245], "900 K": [871, 672, 474, 276]}, "seebeck_coefficient_with_scattering_by_density_of_states_microvolt_per_K": {"300 K": [681, 483, 288, 124], "600 K": [828, 631, 434, 251], "900 K": [896, 698, 501, 308]}, "seebeck_coefficient_by_axis_microvolt_per_K": {"a": {"300 K": [793, 595, 400, 225], "600 K": [906, 707, 509, 314], "900 K": [934, 736, 538, 338]}, "c": {"300 K": [749, 550, 354, 170], "600 K": [816, 618, 419, 222], "900 K": [840, 642, 443, 244]}}, "conductivity_over_relaxation_time_1e18_per_ohm_m_s": {"300 K": [0.0053, 0.053, 0.52, 4.4], "600 K": [0.0036, 0.036, 0.36, 3.4], "900 K": [0.0031, 0.031, 0.31, 3.0]}, "conductivity_over_relaxation_time_by_axis_1e18_per_ohm_m_s": {"a": {"300 K": [0.0012, 0.012, 0.12, 1.1], "600 K": [0.0013, 0.013, 0.13, 1.3], "900 K": [0.0015, 0.015, 0.15, 1.6]}, "c": {"300 K": [0.013, 0.13, 1.3, 11], "600 K": [0.0082, 0.082, 0.81, 7.5], "900 K": [0.0063, 0.063, 0.63, 6.0]}}, "fermi_level_below_the_valence_band_top_eV": {"300 K": [-0.17, -0.11, -0.05, 0.02], "600 K": [-0.4, -0.28, -0.16, -0.03], "900 K": [-0.63, -0.46, -0.28, -0.09]}, "conductivity_mass_in_electron_masses": {"300 K": [5.3, 5.3, 5.4, 6.3], "600 K": [7.9, 7.9, 7.9, 8.4], "900 K": [9.0, 9.0, 9.1, 9.3]}, "seebeck_mass_in_electron_masses": {"300 K": [7.6, 7.6, 7.7, 8.0], "600 K": [7.2, 7.2, 7.2, 7.0], "900 K": [6.2, 6.2, 6.2, 6.0]}, "highest_power_factor_over_relaxation_time_1e10_W_per_m_K2_s": {"300 K": 14, "600 K": 20, "900 K": 23}, "doping_at_that_power_factor_per_cm3": {"300 K": 1e+21, "600 K": 1e+21, "900 K": 1e+21}, "seebeck_coefficient_at_that_power_factor_microvolt_per_K": {"300 K": 179, "600 K": 245, "900 K": 276}, "gap_of_these_bands_eV": 5.53}, "structure": {"cell": {"a": 5.112, "c": 22.973}, "sites": [["Ca", "3a", 0, 0, 0], ["Al", "6c", 0, 0, 0.4262], ["As", "6c", 0, 0, 0.2293], ["O", "3b", 0, 0, 0.5], ["O", "18f", 0.0134, 0.3859, 0.9352]], "relaxed_in": "r²SCAN", "starting_structure": "a calculated one from the Open Quantum Materials Database"}, "ground_state": {"method": "r²SCAN", "program": "dft", "energy_above_hull_meV_per_atom": 18, "magnetic_order": "none"}, "notes_on_the_results": {"notes": ["The holes are so heavy that they may hop rather than move in bands, which the calculation assumes.", "The bands are r²SCAN's, corrected by a fit to HSE06's own levels at 46 k-points. Near the edges the fit misses a point that is left out of it by about 1 meV, on average.", "The bands have a gap of 5.53 eV, against a gap of 4.69 eV in r²SCAN with spin–orbit coupling.", "Within 0.3 eV of their top, the valence bands have maxima at Γ (one valley) and at a point near k = (0.31, 0.35, 0.89) (2 valleys, 0.14 eV lower). Here k is in the reciprocal axes of the conventional cell. Valleys with a barrier of under 15 meV between them count as one.", "The highest power factor is sought among the dopings of 10¹⁷ to 10²¹ per cm³ that give the coefficient the carriers' own sign, and leave the Fermi level within 0.5 eV of the gap. At 300, 600 and 900 K it is still rising at one of those limits."]}, "run_times": {"this_property": ["r²SCAN+SOC single point with band energies, 2 runs (12 atoms, 49 k-points): 21 s (bands at 35 k-points) and 47 s (bands at 136 k-points) on 16 vCPUs (Intel Xeon).", "r²SCAN+SOC single point with band energies, 2 runs (12 atoms, 49 k-points): 19 s (bands at 4 k-points) and 23 s (bands at 5 k-points) on 4 vCPUs (Intel Xeon).", "Gaussian-process model of a hybrid's correction to the bands, 3 runs: 1 s each on 4 vCPUs (AMD EPYC), summing to 3 s.", "HSE06+SOC single point with band energies, 2 runs (12 atoms, 25 k-points, light settings): 2.4 min (bands at 18 k-points) and 3.6 min (bands at 23 k-points) on 16 vCPUs (Intel Xeon).", "BoltzTraP2, band interpolation and Boltzmann transport (12 atoms, 14 bands, 122 irreducible k-points): 6 s on 4 vCPUs (AMD EPYC).", "BoltzTraP2, band interpolation and search for valleys (12 atoms, 14 bands, 122 irreducible k-points): 2 s on 4 vCPUs (AMD EPYC).", "Together these used 2.0 vCPU-hours."]}}